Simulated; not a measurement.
{"formula": "BaSr2Sb2", "space_group": "P-3m1", "property": "lattice thermal conductivity", "of": {"temperature_K": 300}, "method": {"name": "the phonons' Boltzmann equation with three-phonon, four-phonon and isotope scattering, and wave-like tunnelling between branches, on forces from r²SCAN+rVV10", "program": "The DFT code, phono3py 4.13 and FourPhonon 1.3, with our own scripts for the force constants", "known_error": "In our test of r²SCAN near 300 K on 44 crystals that are bonded in three dimensions, it lay typically 13% above single crystals' measured values and 50% above polycrystals', and one in ten was off by a factor of 2."}, "notes": ["The crystal is taken as perfectly ordered, and any mixing of its elements on one kind of site, as in a solid solution, would usually lower the conductivity, and greatly if their masses differ widely.", "The conductivity is a mean over directions, for the perfect lattice as it is at 0 K, whether or not that survives to this temperature.", "The force constants were fitted to the forces in 114 randomly displaced supercells, with Born charges found by perturbation theory with r²SCAN.", "The strongest bonds set the cubic forces' share, which says little of a loosely held atom.", "The carriers' medians are weighted by the heat that each mode carries, and that of the free path needn't be the product of the other two. These medians follow whichever modes still carry the heat, so more scattering can raise them.", "Branches are counted from the lowest at each wavevector.", "The phonons' mesh has 2,475 wavevectors, and a listed mode's share of the heat is that of all its equivalent wavevectors together. The modes nearest Γ also stand for the longer waves that the mesh misses, so their shares, and those of the lowest frequencies, depend on the mesh.", "Tunnelling between branches is in the conductivity, and is left out of the shares of the heat and of the medians.", "Wavevectors q are in the reciprocal axes of the conventional cell.", "The values leave out spin–orbit coupling.", "The remaining notes are on the crystal's structure and ground state.", "The gap in r²SCAN+rVV10 is typically 20 to 30% too narrow, by our tests."], "structure": {"cell": {"a": 5.442, "c": 8.193}, "sites": [["Ba", "1a", 0, 0, 0], ["Sr", "2d", "1/3", "2/3", 0.3484], ["Sb", "2d", "1/3", "2/3", 0.765]], "relaxed_in": "r²SCAN+rVV10", "starting_structure": "a calculated one, made by putting other elements into a structure from the Materials Project or the Crystallography Open Database and relaxing it with the learned potential PET-OMat"}, "values": {"conductivity_W_per_m_K": 1.8, "conductivity_by_axis_W_per_m_K": {"a": 1.7, "b": 1.7, "c": 2.1}, "isotopically_pure_conductivity_W_per_m_K": 1.8, "conductivity_in_100_nm_grains_W_per_m_K": 1.4, "conductivity_by_axis_within_one_100_nm_grain_W_per_m_K": {"a": 1.3, "b": 1.3, "c": 1.5}, "frequency_below_which_heat_is_carried_in_100_nm_grains_cm-1": {"50%": 43, "90%": 84}, "percent_of_heat_by_the_lowest_three_branches_in_100_nm_grains": 70, "lattice_thermal_diffusivity_mm2_per_s": 1.9, "isochoric_heat_capacity_MJ_per_m3_K": 0.97, "heat_carriers": {"median_free_path_nm": 22, "median_speed_km_per_s": 2.0, "median_lifetime_ps": 10, "percent_of_heat_capacity_that_carries_half_the_heat": 1.9}, "frequency_below_which_heat_is_carried_cm-1": {"50%": 36, "90%": 76}, "percent_of_heat_by_frequency_cm-1": {"0 to 10": 7, "10 to 20": 17, "20 to 30": 16, "30 to 40": 16, "40 to 50": 14, "50 to 60": 11, "60 to 70": 7, "70 to 80": 5, "80 to 90": 2, "90 to 100": 2, "over 100": 4}, "percent_of_heat_by_branch": {"1": 23, "2": 30, "3": 25, "4": 5, "5": 6, "6": 2, "7 to 15": 10}, "modes_that_carry_the_most_heat": [{"branch": 2, "at": "q = (1/15, 0, 1/11)", "equivalent_wavevectors": 6, "frequency_cm-1": 12, "speed_km_per_s": 2.1, "lifetime_ps": 190, "percent_of_heat": 3.6}, {"branch": 3, "at": "q = (1/15, 0, 0)", "equivalent_wavevectors": 6, "frequency_cm-1": 16, "speed_km_per_s": 3.4, "lifetime_ps": 41, "percent_of_heat": 2.6}, {"branch": 3, "at": "q = (0, 1/15, 1/11)", "equivalent_wavevectors": 6, "frequency_cm-1": 22, "speed_km_per_s": 3.6, "lifetime_ps": 46, "percent_of_heat": 2.6}, {"branch": 2, "at": "q = (1/15, 0, 0)", "equivalent_wavevectors": 6, "frequency_cm-1": 11, "speed_km_per_s": 2.3, "lifetime_ps": 71, "percent_of_heat": 1.9}, {"branch": 1, "at": "q = (1/15, 0, 0)", "equivalent_wavevectors": 6, "frequency_cm-1": 9, "speed_km_per_s": 1.8, "lifetime_ps": 81, "percent_of_heat": 1.4}, {"branch": 1, "at": "q = (1/15, 0, 1/11)", "equivalent_wavevectors": 6, "frequency_cm-1": 8, "speed_km_per_s": 2.1, "lifetime_ps": 72, "percent_of_heat": 1.4}, {"branch": 2, "at": "q = (1/15, 0, 2/11)", "equivalent_wavevectors": 6, "frequency_cm-1": 19, "speed_km_per_s": 2.1, "lifetime_ps": 80, "percent_of_heat": 1.3}, {"branch": 3, "at": "q = (0, 0, 1/11)", "equivalent_wavevectors": 2, "frequency_cm-1": 9, "speed_km_per_s": 2.3, "lifetime_ps": 140, "percent_of_heat": 1.1}], "heat_capacity_weighted_anharmonic_linewidth_percent_of_frequency": 2.2, "cubic_forces_at_classical_thermal_displacements_percent_of_harmonic": 20, "four_phonon_percent_of_heat_carrying_phonons_scattering": 7, "tunnelling_percent_of_conductivity": 5}, "ground_state": {"method": "r²SCAN+rVV10", "program": "dft", "energy_above_hull_meV_per_atom": 7, "magnetic_order": "none"}, "notes_on_the_results": {"notes": ["The conductivity would be 8% higher without four-phonon scattering, and 1% lower in the relaxation-time approximation.", "Our own correction for the longest sound waves, which phono3py's mesh samples poorly, gives 7% of the conductivity.", "The grains' walls are taken to scatter every phonon. The conductivity in grains includes 0.09 W/(m K) of tunnelling, which was calculated again with the walls' scattering added to the modes' widths. The values by axis within one grain include tunnelling.", "Tunnelling isn't calculated again for the mean values without four-phonon scattering and with one isotope of each element, but is held at 0.09 W/(m K).", "By the fitted force constants, the lowest optical mode at Γ is 66 cm⁻¹, moving the atoms mostly perpendicular to c, with 65% of its kinetic energy on Sb and 35% on Sr; and the lowest mode of the waves that double the cell, at L, is 31 cm⁻¹, with 43% of its kinetic energy on Sb, 36% on Sr and 21% on Ba. Under 40 cm⁻¹ the fit can be off by tens of cm⁻¹, and can hide a weak instability. A mode can be low because its atoms are heavy, so these shares needn't show which atom is held most loosely.", "A separate calculation of its harmonic spectrum, by frozen waves, found no imaginary mode at its own wavevectors."]}, "run_times": {"this_property": ["Drawing of randomly displaced supercells: 1 s on 4 vCPUs (AMD EPYC).", "r²SCAN+rVV10 single point, 64 runs: from 8 s (25 atoms, 2×2×2 k-mesh) to 21 s (30 atoms, 18 k-points) on 16 vCPUs (AMD EPYC), summing to 13 min.", "r²SCAN+rVV10 single point, 54 runs: from 15 s (20 atoms, 6 k-points) to 28 s (25 atoms, 6 k-points) on 4 vCPUs (AMD EPYC), summing to 19 min.", "r²SCAN DFPT permittivity and Born charges with their ground state (5 atoms, 100 k-points, further k-points of its own for the field's response): 32 s on 4 vCPUs (AMD EPYC).", "phono3py and FourPhonon, phonon Boltzmann transport with three-phonon scattering and randomly sampled four-phonon processes, after a fit of force constants to given forces (5 atoms, 2,475 three-phonon q-points): 3.4 min on 16 vCPUs (AMD EPYC).", "Together these used 5.7 vCPU-hours."]}}